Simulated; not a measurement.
{"formula": "Li2MgUS4", "space_group": "P2/m", "property": "effective masses", "method": {"name": "r²SCAN without spin–orbit coupling or phonons, as the bare bands' conductivity masses, averaged over each edge's carriers at 300 K", "program": "The DFT code and BoltzTraP2 26.3.1"}, "notes": ["A carrier's mass is the harmonic mean over directions.", "The distance to the next band is the least at one k-point, among the states within 0.1 eV of the edge.", "A density-of-states mass is that of one band with both spins which would hold as many carriers.", "The moments are held in their order, which a real crystal may have lost at 300 K. Another order, even of nearly the same energy, can halve or double a heavy mass.", "Values are capped at 50 mₑ. A heavier mass is only rough, and the interpolation's noise can make it far too light.", "In reality an actinide's 5f bands are much changed by spin–orbit coupling and by correlation, which are left out, so the figures for any edge that is made of them are only a rough guide.", "Coordinates of k are in the reciprocal axes of the conventional cell.", "The remaining notes are on the crystal's structure and ground state.", "A partly filled 5f shell has several states in r²SCAN, and a calculation can end in one that is up to 0.1 eV per atom above the lowest, with another gap and another ranking of the magnetic orders.", "The ground state's moments on uranium are the spins alone, without the orbital moments that spin–orbit coupling brings. The real moments on uranium, and their order, may be quite different, or they may vanish.", "r²SCAN puts the filled 5f levels of uranium too high and the empty ones too low, so the real gap may be much wider than r²SCAN's.", "r²SCAN can choose the wrong magnetic order, or give one to a crystal that really has none."], "caution": "Some of these results are doubtful; see the notes after them.", "structure": {"cell": {"a": 6.503, "b": 3.884, "c": 6.504, "beta": 108.99}, "sites": [["Li", "1a", 0, 0, 0], ["Li", "1e", 0.5, 0.5, 0], ["Mg", "1f", 0, 0.5, 0.5], ["U", "1g", 0.5, 0, 0.5], ["S", "2m", 0.2406, 0, 0.7396], ["S", "2n", 0.2451, 0.5, 0.2481]], "relaxed_in": "r²SCAN", "starting_structure": "a calculated one from the Alexandria database"}, "values": {"electron_mass_mₑ": 3.1, "electron_masses_by_direction_mₑ": {"at 2° from a": 1.9, "along b": 2.5, "at 2° from the normal to the ab plane": 23}, "electron_density_of_states_mass_mₑ": 2.6, "effective_density_of_conduction_states_at_300_K_per_cm3": 1e+20, "conduction_bottom_at": "zone-boundary point k = (0, 0.5, 0.5)", "distance_to_the_next_conduction_band_of_its_spin_eV": 0.2, "distance_to_the_conduction_bottom_of_the_other_spin_eV": 0.88, "hole_mass_mₑ": 1.7, "hole_masses_by_direction_mₑ": {"along b": 0.61, "along [101]": 13, "along [10−1]": "over 50"}, "hole_density_of_states_mass_mₑ": 3.4, "effective_density_of_valence_states_at_300_K_per_cm3": 1.6e+20, "valence_top_at": "zone-boundary point k = (0, 0, 0.5)", "distance_to_the_next_valence_band_of_its_spin_eV": 0.45, "distance_to_the_valence_top_of_the_other_spin_eV": 1.76}, "ground_state": {"method": "r²SCAN", "program": "dft", "energy_above_hull_meV_per_atom": 15, "magnetic_order": "ferromagnetic", "kind_of_order_is_decided_in_this_method": false}, "notes_on_the_results": {"notes": ["Holes, whose edge lies at the zone-boundary point k = (0, 0, 0.5): 0.61 mₑ along b, 13.2 along [101] and 330 along [10−1], with a harmonic mean of 1.73. Their density-of-states mass, that of one band with both spins which would hold as many carriers as all their valleys do, is 3.43 mₑ. At the edge's own wavevector, the next band of its spin lies 0.63 eV lower. Among the states within 0.1 eV of the edge, that vertical distance falls to about 0.45 eV. The other spin's edge lies about 1.76 eV lower.", "HSE06 puts the conduction bottom at Γ, so the electrons' masses may differ from these.", "The gap of these bands, 0.38 eV, is well under HSE06's, 2.13, so their edges may be other states than the real ones, or have other shapes.", "The remaining notes are on the crystal's structure and ground state.", "The magnetic order is undecided, since the lowest states are too close to rank with confidence.", "The gap depends on the order: in r²SCAN and on the same k-points, another state, with opposed spins and no net moment, has a gap that is 0.15 eV wider.", "The magnetic order is in doubt, since the runs that ranked the orders may have filled the orbitals differently."], "on_the_method": {"known_error": "We have no test on magnets or on bands as narrow as its electrons', whose masses depend strongly on the functional, and whose real carriers often hop as small polarons."}}, "run_times": {"this_property": ["r²SCAN single point with band energies, 5 runs (8 atoms, 240 k-points, spin-polarised): from 9 s (bands at 253 k-points) to 19 s (bands at 320 k-points) on 16 vCPUs, summing to 65 s.", "BoltzTraP2, band interpolation and Boltzmann transport (8 atoms, 4 bands, 609 irreducible k-points): 15 s on 4 vCPUs (Intel Xeon).", "Together these used 18 vCPU-minutes."]}}